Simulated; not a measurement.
{"formula": "Li3CeAs2", "space_group": "P-3m1", "property": "relaxed structure and formation energy", "method": {"name": "r²SCAN", "program": "dft", "known_error": "On compounds other than oxides and halides in our tests, it missed measured formation enthalpies by 0.06 eV per atom and volumes by 1.6% on average. Its competing phases and elements may have used any of our builds. Put on one zero, their energies agreed within 0.13 meV per atom in nine of ten, but about one magnetic run in fifty ended in another state."}, "notes": ["A learned potential took the relaxation's first steps, and DFT finished it. No distortion of lower symmetry was looked for, except any that an order of spins or orbitals brings, so the crystal may be unstable against one.", "The hull is built from a list of measured and predicted phases of these elements, in the same method. Most of those were relaxed by a learned potential and then loosely by DFT, which in a few left the potential's cell as it was.", "A label such as Li1 counts that element's sites, in the structure's order.", "The formation energy is relative to bcc Li, fcc Ce and black As (not its usual form).", "Our list of phases has no other structure of this formula, so none was compared.", "r²SCAN leaves the 4f electron of trivalent Ce at the Fermi level, which can make an insulator a metal. A partly filled 4f shell has several states in r²SCAN, and a calculation can end in one that is up to 0.1 eV per atom above the lowest.", "Its gap is called direct or indirect in the zone of the magnetic cell, which is 4 times as large as the crystal's primitive cell and folds its bands.", "In our tests on intermetallic compounds and pnictides of trivalent Ce, HSE06 narrowed the gap in over a third, and widened it in most others. So the gap in r²SCAN can be too wide as well as too narrow.", "r²SCAN can choose the wrong magnetic order, or give one to a crystal that really has none.", "The moment on Ce is the spin alone, without the orbital moment, which opposes the spin and is usually larger."], "caution": "Some of these results are doubtful; see the notes after them.", "structure": {"cell": {"a": 4.321, "c": 6.994}, "sites": [["Li", "1a", 0, 0, 0], ["Li", "2d", "1/3", "2/3", 0.1408], ["Ce", "1b", 0, 0, 0.5], ["As", "2d", "1/3", "2/3", 0.7583]], "relaxed_in": "r²SCAN", "before_relaxation": {"source": "a calculated one from the Open Quantum Materials Database", "space_group": "P-3m1", "cell": {"a": 4.316, "c": 6.97}, "sites": [["Li", "1a", 0, 0, 0], ["Li", "2d", "1/3", "2/3", 0.1435], ["Ce", "1b", 0, 0, 0.5], ["As", "2d", "1/3", "2/3", 0.7625]]}}, "values": {"formation_energy_eV_per_atom": -1.152, "energy_above_hull_meV_per_atom": 0, "cohesive_energy_eV_per_atom": 3.56, "band_gap_eV": 0.36, "gap_is_direct": false, "least_direct_gap_eV": 0.37, "density_g_per_cm3": 4.56, "volume_Å3_per_atom": 18.84, "magnetic_order": "antiferromagnetic", "kind_of_order_is_decided_in_this_method": false, "net_moment_μB_per_formula_unit": 0.0, "dimensions_of_bonding": 3, "is_polar": false, "nearest_neighbours_Å": {"Li–As": 2.59, "Li–Li": 2.68, "Ce–As": 3.08}, "neighbours": {"Li1": "6 Li at 2.68 Å, 6 As at 3.01 Å and 2 Ce at 3.50 Å", "Li2": "4 As (3 at 2.59 and 1 at 2.68 Å), 3 Li at 2.68 Å and 3 Ce at 3.54 Å [LiAs₄ tetrahedron, angles 106 to 113°; 3 more Li at 3.18 Å]", "Ce": "6 As at 3.08 Å and 8 Li (2 at 3.50 and 6 at 3.54 Å) [CeAs₆ octahedron]", "As": "7 Li (3 at 2.59, 1 at 2.68 and 3 at 3.01 Å) and 3 Ce at 3.08 Å"}, "lowest_mixture_of_other_formulas": [{"formula": "Li3As", "space_group": "P6_3/mmc", "share_of_atoms": 0.667, "formation_energy_eV_per_atom": -0.823, "structure_is_from": "the Materials Project"}, {"formula": "CeAs", "space_group": "Fm-3m", "share_of_atoms": 0.333, "formation_energy_eV_per_atom": -1.752, "structure_is_from": "the Materials Project"}], "energy_above_that_mixture_meV_per_atom": -20}, "notes_on_the_results": {"notes": ["The lowest orders that were compared lie within 1 meV per magnetic atom of each other, so in this method the crystal would order only below about 10 K, if at all, unless other pairs of spins couple more strongly.", "Through its 6 As, Li1 shares faces with 6 Li and 2 Ce, edges with 6 Li, and corners with 6 Li (Li–As–Li 130°) and 12 Ce. Through its 4 As, Li2 shares faces with 3 Li, edges with 3 Li and 3 Ce, and corners with 9 Li (Li–As–Li 113 to 130°) and 6 Ce. Through its 6 As, Ce shares faces with 2 Li, edges with 6 Li and 6 Ce, and corners with 24 Li.", "The relaxed crystal is itself among the listed phases, one built by analogy with a form of Li₃NdAs₂.", "The magnetic order is undecided, since the lowest states are too close to rank with confidence.", "The gap depends on the order: in r²SCAN and on the same k-points, another state, with a net moment of 1.0 μB per formula unit, has a gap that is 0.11 eV narrower."]}, "run_times": {"relaxation_and_ground_state": ["The learned potential PET-MAD, first guess at the structure, which DFT may not use (6 atoms): 14 s on 4 vCPUs (AMD EPYC).", "r²SCAN single point, 6 runs (spin-polarised): from 18 s (6 atoms, 108 k-points) to 48 s (6 atoms, 450 k-points) on 4 vCPUs (Intel Xeon), summing to 2.9 min.", "r²SCAN single point, 6 runs (spin-polarised): from 14 s (12 atoms, 144 k-points, light settings) to 1.9 min (24 atoms, 144 k-points) on 16 vCPUs, summing to 3.3 min.", "r²SCAN relaxation (6 atoms, 240 k-points, spin-polarised, 8 steps): 2.0 min on 4 vCPUs (Intel Xeon).", "r²SCAN single point (6 atoms, 240 k-points, light settings): 7 s on 4 vCPUs (Intel Xeon).", "r²SCAN single point with band energies, 2 runs (24 atoms, 144 k-points, spin-polarised): 1.9 min (bands at 87 k-points) and 1.9 min (bands at 30 k-points) on 16 vCPUs (Intel Xeon).", "Together these used 2.2 vCPU-hours."]}}